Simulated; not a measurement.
{"formula": "Ca2NiFeO6", "space_group": "C2/m", "property": "plasma frequency and Fermi velocity", "method": {"name": "r²SCAN+U (U = 2.4 eV on Ni and 2.5 eV on Fe)", "program": "The DFT code and BoltzTraP2 26.3.1", "known_error": "In our tests on 28 metals, its plasma frequencies missed the measured ones by 13% in the median and were mostly too high, most of all in the magnets Fe and FeSn, at 1.7 and 2.6 times the measured."}, "notes": ["BoltzTraP2 interpolated the bands from 531 irreducible k-points. The sums over the Fermi surface are at 300 K, without spin–orbit coupling. The plasma frequency is Drude's, unscreened. All electrons are taken to have one mean free path λ, which isn't calculated. Correlations that make electrons heavier are left out.", "These figures depend on the U, and this method can leave a real Mott insulator metallic.", "These are the figures of the magnetic order that is given, and can change much with that order.", "The remaining notes are on the crystal's structure and ground state.", "r²SCAN+U can choose the wrong magnetic order, or give one to a crystal that really has none."], "caution": "The crystal's structure or ground state is in some doubt; see the notes after the results.", "structure": {"cell": {"a": 9.133, "b": 5.256, "c": 5.357, "beta": 125.86}, "sites": [["Ca", "4i", 0.2505, 0, 0.7433], ["Ni", "2a", 0, 0, 0], ["Fe", "2d", 0, 0.5, 0.5], ["O", "4i", 0.2516, 0, 0.1758], ["O", "8j", 0.0415, 0.251, 0.2939]], "relaxed_in": "r²SCAN+U (U = 2.4 eV on Ni and 2.5 eV on Fe)", "starting_structure": "a calculated one from the Alexandria database"}, "values": {"plasma_frequency_eV": 2.62, "rms_fermi_velocity_1e5_m_per_s": 3.81, "resistivity_times_mean_free_path_1e-16_ohm_m2": 28.9, "lowest_plasma_frequency_eV": 2.26, "highest_plasma_frequency_eV": 2.86, "resistivity_times_mean_free_path_along_best_axis_1e-16_ohm_m2": 25.8, "resistivity_times_mean_free_path_along_worst_axis_1e-16_ohm_m2": 34.0, "spin_polarisation_of_current_percent": 99}, "ground_state": {"method": "r²SCAN+U", "program": "dft", "energy_above_hull_meV_per_atom": 48, "magnetic_order": "ferromagnetic"}, "notes_on_the_results": {"notes": ["The plasma frequency is 2.86 eV along b, 2.71 along c and 2.26 normal to the bc plane, with a root mean square of 2.62.", "The resistivity times λ is 25.8 × 10⁻¹⁶ Ω m² along b, 28.0 along c and 34.0 normal to the bc plane, with a harmonic mean of 28.9.", "The mean plasma frequency is 2.62 eV for the majority spin and 0.13 eV for the minority spin, which add in squares. In these sums the two spins have 0.18 and 0.01 states per eV and atom, with root-mean-square velocities of 3.90 and 0.91 × 10⁵ m/s. With one relaxation time, the current's spin polarisation is 99%, in favour of the majority spin.", "The remaining notes are on the crystal's structure and ground state.", "The crystal comes out as a metal with its U, which suits insulators: a U favours moments, and an order of charges or orbitals that would open a gap can be missed."]}, "run_times": {"this_property": ["r²SCAN+U single point with band energies, 3 runs (10 atoms, 864 k-points, spin-polarised): from 27 s (bands at 205 k-points) to 30 s (bands at 531 k-points) on 16 vCPUs (AMD EPYC), summing to 86 s.", "BoltzTraP2, band interpolation and Boltzmann transport, 2 runs (10 atoms, 7 bands): 5 s (205 irreducible k-points) and 5 s (531 irreducible k-points) on 4 vCPUs (AMD EPYC).", "Together these used 24 vCPU-minutes."]}}